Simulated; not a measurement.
{"material": "amorphous Fe₆₆Si₂₀B₁₄", "nominal_atomic_percent": {"B": 14.0, "Fe": 66.0, "Si": 20.0}, "how_its_cells_were_made": "The learned potential PET-OMat-S 1.0 cooled 4 melts of about 100 atoms (starting temperature 2400 to 2600 K) at 65 to 71 K/ps, with its pressure corrected to DFT's, to 45% of their starting temperature, and then to 300 K in a few ps. VASP, in r²SCAN at one k-point, with collinear spin from a ferromagnetic start, then relaxed each glass's atoms and volume at 0 K. So fast a quench leaves more disorder than a real glass has, and the composition may really crystallise or unmix.", "cell": "Number 2 of 4. One cell's values scatter about the glass's.", "atoms_in_the_cell": {"B": 14, "Fe": 66, "Si": 20}, "structure": {"method": "A learned potential's quench, relaxed in r²SCAN by VASP.", "cubic_cell_side_angstrom": 10.294, "positions_angstrom": {"B": [[1.25, 0.73, 1.43], [8.95, 2.27, 7.31], [7.71, 5.05, 7.97], [6.33, 2.51, 6.42], [3.03, 3.47, 1.35], [8.97, 0.18, 10.16], [9.99, 7.28, 5.12], [5.82, 2.9, 9.48], [1.69, 6.01, 3.0], [0.32, 5.69, 2.01], [5.41, 5.89, 3.34], [5.93, 10.14, 10.24], [4.39, 9.71, 7.08], [8.49, 6.91, 4.26]], "Fe": [[2.7, 3.39, 6.68], [6.5, 4.63, 6.48], [8.57, 8.86, 5.24], [4.82, 8.85, 9.11], [7.68, 4.05, 0.18], [0.87, 1.22, 3.4], [6.32, 9.1, 6.61], [10.04, 9.54, 1.55], [2.31, 4.93, 4.79], [0.64, 2.25, 7.59], [6.44, 6.89, 7.83], [8.64, 0.41, 8.06], [5.96, 0.73, 8.11], [7.17, 2.54, 4.55], [10.15, 5.23, 4.21], [1.75, 7.23, 4.74], [4.83, 3.65, 5.23], [2.35, 6.34, 7.14], [9.73, 1.24, 5.66], [4.98, 5.72, 1.19], [2.31, 5.34, 0.95], [9.66, 1.82, 1.4], [0.73, 0.53, 9.65], [7.2, 6.38, 2.46], [6.27, 4.09, 2.8], [3.82, 4.39, 2.98], [8.71, 6.53, 8.93], [6.34, 10.11, 3.89], [1.56, 2.61, 0.32], [1.67, 4.32, 8.68], [8.75, 0.43, 3.59], [2.95, 2.5, 4.39], [9.57, 4.32, 8.23], [4.36, 6.12, 5.13], [5.92, 4.92, 9.07], [3.6, 7.0, 3.02], [8.79, 4.53, 2.31], [5.0, 0.98, 5.69], [4.82, 2.85, 7.68], [1.94, 9.2, 2.63], [7.65, 10.17, 1.44], [9.14, 6.94, 0.93], [2.82, 10.09, 0.41], [0.63, 9.41, 4.91], [4.5, 1.38, 9.95], [3.09, 1.53, 2.14], [3.78, 3.87, 9.68], [2.23, 8.54, 8.92], [10.2, 4.63, 0.27], [0.28, 7.69, 7.01], [9.98, 8.69, 9.31], [2.78, 0.7, 6.71], [7.24, 1.5, 10.13], [5.94, 8.42, 1.38], [8.57, 6.22, 6.33], [7.36, 3.0, 8.15], [8.96, 3.74, 5.96], [4.36, 7.59, 7.11], [6.37, 7.45, 4.76], [10.15, 7.47, 3.07], [3.47, 6.34, 9.27], [1.26, 7.55, 0.93], [1.21, 3.72, 2.6], [4.26, 8.8, 4.98], [7.41, 8.91, 9.52], [5.44, 0.71, 1.68]], "Si": [[2.78, 0.25, 4.41], [4.33, 5.12, 7.34], [0.54, 5.23, 6.49], [7.49, 0.69, 5.92], [3.64, 7.81, 0.79], [5.07, 2.04, 3.5], [2.4, 8.68, 6.5], [0.91, 3.01, 5.22], [9.41, 2.38, 9.47], [7.96, 8.48, 2.91], [0.81, 6.48, 9.11], [5.15, 3.09, 1.16], [9.39, 2.76, 3.7], [0.55, 10.06, 7.32], [8.36, 8.34, 7.49], [6.81, 6.69, 0.05], [7.41, 2.14, 2.2], [4.26, 9.42, 2.74], [7.52, 5.07, 4.46], [2.69, 1.95, 8.65]]}}, "density": {"method": "The volume that VASP's r²SCAN gave after the learned potential's quench.", "known_error": "Against 31 measured amorphous metals it was 3% high on average, and its root-mean-square error in a change was 9%.", "g_per_cm3": 6.7}}